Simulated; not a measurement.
{"formula": "CsScSnBr6", "space_group": "P312", "property": "relaxed structure and formation energy", "method": {"name": "r²SCAN+rVV10", "program": "dft"}, "notes": ["A learned potential took the relaxation's first steps, and DFT finished it. No distortion of lower symmetry was looked for, except any that an order of spins or orbitals brings, so the crystal may be unstable against one.", "The values with spin–orbit coupling rest on a further run, with no atom moved. All the others leave it out.", "The hull is built from a list of measured and predicted phases of these elements, in the same method. Most of those were relaxed by a learned potential and then loosely by DFT, which in a few left the potential's cell as it was.", "In our tests the cohesive energies of 22 transition metals missed by 0.4 eV per atom on average, and a compound carries its elements' errors in proportion.", "Our list of phases has no other structure of this formula, so none was compared.", "The gap of a halide in r²SCAN+rVV10 is typically 25 to 35% too narrow, by our tests."], "values": {"formation_energy_eV_per_atom": -1.585, "energy_above_hull_meV_per_atom": 60, "cohesive_energy_eV_per_atom": 3.51, "band_gap_eV": 2.82, "gap_is_direct": false, "least_direct_gap_eV": 2.84, "density_g_per_cm3": 3.58, "volume_Å3_per_atom": 40.02, "magnetic_order": "none", "formation_energy_with_spin_orbit_eV_per_atom": -1.579, "band_gap_with_spin_orbit_eV": 2.73, "least_direct_gap_with_spin_orbit_eV": 2.77, "dimensions_of_bonding": 3, "is_polar": false, "nearest_neighbours_Å": {"Sc–Br": 2.66, "Sn–Br": 2.95, "Cs–Br": 3.56}, "neighbours": {"Cs": "6 Br at 3.56 Å [CsBr₆ octahedron, angles 82 to 102°]", "Sc": "6 Br at 2.66 Å [ScBr₆ octahedron, angles 88 to 95°]", "Sn": "6 Br at 2.95 Å [SnBr₆ octahedron, angles 77 to 95°]", "Br": "1 Sc at 2.66 Å, 1 Sn at 2.95 Å (Sc–Br–Sn 98°) and 1 Cs at 3.56 Å"}, "lowest_mixture_of_other_formulas": [{"formula": "Cs3Sc2Br9", "space_group": "P6_3/mmc", "share_of_atoms": 0.518, "formation_energy_eV_per_atom": -2.08, "structure_is_from": "the Materials Project"}, {"formula": "SnBr2", "space_group": "Pnma", "share_of_atoms": 0.333, "formation_energy_eV_per_atom": -0.832, "structure_is_from": "the Materials Project"}, {"formula": "ScBr3", "space_group": "R-3", "share_of_atoms": 0.148, "formation_energy_eV_per_atom": -1.954, "structure_is_by_analogy": true}], "energy_above_that_mixture_meV_per_atom": 60}, "structure": {"cell": {"a": 7.317, "c": 7.767}, "sites": [["Cs", "1a", 0, 0, 0], ["Sc", "1d", "1/3", "2/3", 0.5], ["Sn", "1f", "2/3", "1/3", 0.5], ["Br", "6l", 0.0308, 0.383, 0.2986]], "relaxed_in": "r²SCAN+rVV10", "before_relaxation": {"source": "a calculated one from the Alexandria database", "space_group": "P312", "cell": {"a": 7.457, "c": 7.968}, "sites": [["Cs", "1a", 0, 0, 0], ["Sc", "1d", "1/3", "2/3", 0.5], ["Sn", "1f", "2/3", "1/3", 0.5], ["Br", "6l", 0.0317, 0.388, 0.3022]]}}, "notes_on_the_results": {"notes": ["Through its 6 Br, Sc shares edges with 3 Sn. Through its 6 Br, Sn shares edges with 3 Sc. That count leaves out Cs.", "The formation energy is relative to bcc Cs, hcp Sc (ferromagnetic in r²SCAN+rVV10, unlike the real metal; the moments lower that metal by about 40 meV per Sc atom), grey Sn and solid Br₂.", "No moments survive from a start with parallel spins.", "The band gap is indirect, from a point near k = (0.67, −0.33, 0.38) to a point near k = (0.33, −0.16, 0.04). The least direct gap lies at a point near k = (0.44, −0.22, 0.28). Here k is in the reciprocal axes of the conventional cell."], "on_the_method": {"known_error": "On compounds with a large volume per atom in our tests, it missed measured formation enthalpies by 0.06 eV per atom and volumes by 1.7% on average. Its competing phases and elements may have used any of our builds. Put on one zero, their energies agreed within 0.13 meV per atom in nine of ten, but about one magnetic run in fifty ended in another state."}}, "run_times": {"relaxation_and_ground_state": ["The learned potential PET-MAD, first guess at the structure, which DFT may not use (9 atoms): 10 s on 4 vCPUs (AMD EPYC).", "r²SCAN+rVV10 single point, 2 runs (9 atoms): 11 s (3×3×3 k-mesh) and 23 s (48 k-points, spin-polarised) on 4 vCPUs (Intel Xeon).", "r²SCAN+rVV10 relaxation (9 atoms, 48 k-points, 7 steps): 47 s on 4 vCPUs (Intel Xeon).", "r²SCAN+rVV10 relaxation (9 atoms, 5×5×5 k-mesh, 2 steps): 11 s on 16 vCPUs (Intel Xeon).", "r²SCAN+rVV10 single point with band energies, 2 runs (9 atoms, 48 k-points): 23 s (bands at 29 k-points) and 31 s (bands at 35 k-points) on 4 vCPUs (Intel Xeon).", "r²SCAN+rVV10+SOC single point with band energies (9 atoms, 3×3×3 k-mesh, bands at 11 k-points): 20 s on 16 vCPUs (Intel Xeon).", "Together these used 18 vCPU-minutes."]}}